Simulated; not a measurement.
{"formula": "KNO3", "space_group": "Pnma", "property": "lattice thermal conductivity", "of": {"temperature_K": 600}, "method": {"name": "the phonons' Boltzmann equation with three-phonon, four-phonon and isotope scattering, and wave-like tunnelling between branches, on forces from r²SCAN", "program": "The DFT code, phono3py 4.13 and FourPhonon 1.3, with our own scripts for the force constants", "known_error": "In our tests near 300 K, some in PBEsol, crystals that were too anharmonic for this method or had imaginary modes came out at 0.3 to 4 times the measured value."}, "notes": ["The crystal is taken as perfectly ordered, and any mixing of its elements on one kind of site, as in a solid solution, would usually lower the conductivity, and greatly if their masses differ widely.", "An element's sites are numbered in the order in which the structure lists them.", "Wavevectors q are in the reciprocal axes of the conventional cell.", "The remaining notes are on the crystal's structure and ground state.", "The gap in r²SCAN is typically 20 to 30% too narrow, by our tests."], "caution": "Some of these results are doubtful; see the notes after them.", "structure": {"cell": {"a": 7.114, "b": 5.753, "c": 7.058}, "sites": [["K", "4c", 0.1419, 0.25, 0.0962], ["N", "4c", 0.135, 0.25, 0.6387], ["O", "4c", 0.2469, 0.25, 0.5021], ["O", "8d", 0.0798, 0.0615, 0.7085]], "relaxed_in": "r²SCAN", "starting_structure": "a calculated one from the Materials Project"}, "values": {"conductivity_W_per_m_K": null}, "ground_state": {"method": "r²SCAN", "program": "dft", "energy_above_hull_meV_per_atom": 15, "magnetic_order": "none"}, "notes_on_the_results": {"notes": ["The conductivity isn't settled, since at 600 K the calculated widths of its phonons are on average 80.4% of their frequencies, counting none as over 100%, and we trust this perturbation theory only up to 8%. Without four-phonon scattering, whose calculated rates are unsure once they are so high, the mean width would be 22.0%. The fitted force constants give no imaginary phonon.", "The solution itself came to 2.44 W/(m K), as a mean over directions. That and the figures below may be far off, and count as no values. In our tests, crystals that were too anharmonic mostly came out at 0.4 to 0.9 times their measured conductivities, but CuI at 4 times. The force constants were fitted to the forces in 70 randomly displaced supercells, with Born charges found by perturbation theory with r²SCAN.", "By direction, the solution came to 1.39 W/(m K) along a, 3.85 along b and 2.09 along c.", "The heat capacity is 2.42 MJ/(m³ K). In displacements as large as classical thermal motion's, the cubic forces are 21% of the harmonic ones. The strongest bonds set that figure, which says little of a loosely held atom. Over all the modes, most of which carry little heat, the phonons' widths are on average 80.4% of their frequencies, and would be 22.0% without four-phonon scattering. Four-phonon collisions make 76% of the scattering of those that carry the heat.", "Half of the heat is carried by phonons below 29 cm⁻¹, and nine tenths below 181, in a spectrum that reaches 1470 and whose widest gap runs from 202 to 719. Half is carried by free paths of over 0.19 nm, in modes that hold 0.22% of the heat capacity. Half is carried by phonons that are faster than 1.8 km/s, and half by those that live longer than 0.08 ps. These medians follow whichever modes still carry the heat, so more scattering can raise them. Those figures are of the mean over directions. In the worst one, half of the heat is carried by modes that hold 0.03% of the heat capacity, and the carriers' velocities have a median component that way of 2.1 km/s, and their lifetimes a median of 0.65 ps. In the best, those are 1.6%, 1.1 km/s and 0.02 ps.", "By frequency, in steps of 20 cm⁻¹ from zero, the shares of the heat are 40, 20, 6, 5, 4, 3, 2, 3, 7 and 6%, with 5% above 200. By branch, counted from the lowest at each wavevector, the first 6 carry 5, 40, 20, 1, 1 and 1%, and the other 54 together 32%.", "These are the 8 modes with the largest shares of the heat on this mesh of 343 wavevectors, each with its number of equivalent wavevectors, its frequency, speed and lifetime, and their joint share: branch 3 at q = (1/7, 0, 0), ×2, 19 cm⁻¹, 2.7 km/s, 1.1 ps, 12.4%; branch 2 at q = (0, 0, 1/7), ×2, 15 cm⁻¹, 2.2 km/s, 1.5 ps, 11.3%; branch 2 at q = (1/7, 0, 0), ×2, 15 cm⁻¹, 2.2 km/s, 1.1 ps, 7.6%; branch 2 at q = (1/7, 0, 1/7), ×4, 18 cm⁻¹, 1.8 km/s, 0.69 ps, 6.3%; branch 3 at q = (1/7, 0, 1/7), ×4, 32 cm⁻¹, 3.3 km/s, 0.08 ps, 2.3%; branch 2 at q = (0, 0, 2/7), ×2, 29 cm⁻¹, 2.1 km/s, 0.45 ps, 2.2%; branch 2 at q = (2/7, 0, 0), ×2, 29 cm⁻¹, 2.1 km/s, 0.41 ps, 2.0%; branch 2 at q = (0, 1/7, 1/7), ×4, 24 cm⁻¹, 2.1 km/s, 0.15 ps, 2.0%. The modes nearest Γ also stand for the longer waves that the mesh misses, so their shares, and those of the lowest frequencies, depend on the mesh. The four-phonon rates are sampled at random, so the lifetime and share of a mode that is scattered mostly that way can be far off.", "It would be 6% higher without four-phonon scattering, the same with one isotope of each element, and the same by relaxation times. Tunnelling between modes gives 100% of it, or 2.4 W/(m K), which is left out of the shares of the heat above. In grains of 100 nm, whose walls scatter every phonon, it is 2.44 W/(m K), or 100% as much. That includes 2.4 W/(m K) of tunnelling, which was calculated again with the walls' scattering added to the modes' widths. Of the heat in those grains, tunnelling aside, half is carried below 29 cm⁻¹ and nine tenths below 182, and the lowest three branches carry 64%. With tunnelling, the conductivity within such a grain is 1.39 W/(m K) along a, 3.85 along b and 2.09 along c. Tunnelling isn't calculated again for the mean values without four-phonon scattering and with one isotope of each element, but is held at 2.4 W/(m K).", "By the fitted force constants, the lowest optical mode at Γ is 50 cm⁻¹, with 100% of its kinetic energy on O (94% on O2); and the lowest mode of the waves that double the cell, at q = (0, 0, 1/2), is 30 cm⁻¹, with 73% of its kinetic energy on O (62% on O2 and 11% on O1) and 17% on K. Under 40 cm⁻¹ the fit can be off by tens of cm⁻¹, and can hide a weak instability. A mode can be low because its atoms are heavy, so these shares needn't show which atom is held most loosely.", "At 600 K its phonons are strongly damped. Heat then also shifts their frequencies, which is left out, and can change the value by a third or more. The widths and the four-phonon share may be too high, and the conductivity too low, since the crystal has stiff bonds, with phonons up to 1470 cm⁻¹, and where such bonds swing, as in a molecular ion, this method can overstate four-phonon scattering.", "A separate calculation of its harmonic spectrum, by frozen waves, found no imaginary mode at its own wavevectors.", "The remaining notes are on the crystal's structure and ground state.", "The crystal's relaxation moved far from the starting structure.", "The crystal lies 15 meV per atom above another structure of this formula, a measured one (COD 9012754) in space group Pnma too but with its atoms arranged differently."]}, "run_times": {"this_property": ["Drawing of randomly displaced supercells: 3 s on 4 vCPUs (AMD EPYC).", "r²SCAN single point, 72 runs: from 5 s (80 atoms, 4 k-points) to 40 s (100 atoms, 2×2×2 k-mesh) on 16 vCPUs, summing to 17 min.", "r²SCAN single point, 2 runs (60 atoms, 4 k-points): 9 s each on 4 vCPUs (AMD EPYC).", "r²SCAN DFPT permittivity and Born charges with their ground state (20 atoms, 36 k-points, further k-points of its own for the field's response): 9 s on 16 vCPUs (Intel Xeon).", "phono3py and FourPhonon, phonon Boltzmann transport with three-phonon scattering and randomly sampled four-phonon processes, after a fit of force constants to given forces (20 atoms, 343 three-phonon q-points): 3.3 min on 16 vCPUs (AMD EPYC).", "Together these used 5.6 vCPU-hours."]}}